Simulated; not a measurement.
{"formula": "CdInIO6", "space_group": "P-31c", "property": "effective masses", "method": {"name": "r²SCAN without spin–orbit coupling or phonons, as the bare bands' conductivity masses, averaged over each edge's carriers at 300 K", "program": "The DFT code and BoltzTraP2 26.3.1", "known_error": "We have no test on bands as narrow as its holes', whose masses depend strongly on the functional, and whose real carriers often hop as small polarons, while in our tests the electrons' masses of 12 semiconductors were 8% off HSE06's."}, "notes": ["A carrier's mass is the harmonic mean over directions.", "The distance to the next band is the least at one k-point, among the states within 0.1 eV of the edge.", "The remaining notes are on the crystal's structure and ground state.", "The gap of an oxide of Zn, Cd, In or tetravalent Sn in r²SCAN is often half the real one."], "values": {"electron_mass_mₑ": 0.29, "electron_masses_by_direction_mₑ": {"in the ab plane": 0.28, "along c": 0.31}, "electron_density_of_states_mass_mₑ": 0.29, "effective_density_of_conduction_states_at_300_K_per_cm3": 3.8e+18, "conduction_bottom_at": "Γ", "distance_to_the_next_conduction_band_eV": 1.74, "hole_mass_mₑ": 3.5, "hole_masses_by_direction_mₑ": {"in the ab plane": 4.2, "along c": 2.7}, "hole_density_of_states_mass_mₑ": 7.4, "effective_density_of_valence_states_at_300_K_per_cm3": 5e+20, "valence_top_at": "M", "distance_to_the_next_valence_band_eV": 0.0}, "structure": {"cell": {"a": 5.37, "c": 9.372}, "sites": [["Cd", "2b", 0, 0, 0], ["In", "2c", "1/3", "2/3", 0.25], ["I", "2d", "2/3", "1/3", 0.25], ["O", "12i", 0.038, 0.3817, 0.6361]], "relaxed_in": "r²SCAN", "starting_structure": "a calculated one from the Alexandria database"}, "ground_state": {"method": "r²SCAN", "program": "dft", "energy_above_hull_meV_per_atom": 0, "magnetic_order": "none"}, "run_times": {"this_property": ["r²SCAN single point with band energies (18 atoms, 48 k-points, bands at 40 k-points): 21 s on 4 vCPUs (Intel Xeon).", "r²SCAN single point with band energies, 4 runs (18 atoms, 48 k-points): from 10 s (bands at 118 k-points) to 26 s (bands at 320 k-points) on 16 vCPUs (Intel Xeon), summing to 84 s.", "BoltzTraP2, band interpolation and Boltzmann transport (18 atoms, 7 bands, 322 irreducible k-points): 5 s on 4 vCPUs (AMD EPYC).", "Together these used 24 vCPU-minutes."]}}